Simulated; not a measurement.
{"formula": "K2BaP2O7", "space_group": "R32", "property": "relaxed structure and formation energy", "method": {"name": "r²SCAN", "program": "dft", "known_error": "On oxides and halides in our tests, it missed measured formation enthalpies by 0.07 eV per atom and volumes by 1% on average. Its competing phases and elements may have used any of our builds. Put on one zero, their energies agreed within 0.13 meV per atom in nine of ten, but about one magnetic run in fifty ended in another state."}, "notes": ["The hull is built from a list of measured and predicted phases of these elements, in the same method. Most of those were relaxed by a learned potential and then loosely by DFT, which in a few left the potential's cell as it was.", "A label such as O1 counts that element's sites, in the structure's order.", "The formation energy is relative to bcc K, bcc Ba, black P (measured enthalpies usually start from red P or else from white P, which lies higher) and O₂ molecules.", "Our list of phases has no other structure of this formula, so none was compared.", "The gap in r²SCAN is typically 20 to 30% too narrow, by our tests."], "structure": {"cell": {"a": 5.672, "c": 22.648}, "sites": [["K", "6c", 0, 0, 0.1912], ["Ba", "3a", 0, 0, 0], ["P", "6c", 0, 0, 0.4288], ["O", "3b", 0, 0, 0.5], ["O", "18f", 0.04, 0.2779, 0.5872]], "relaxed_in": "r²SCAN", "before_relaxation": {"source": "a calculated one from the Alexandria database", "space_group": "R32", "cell": {"a": 5.836, "c": 22.688}, "sites": [["K", "6c", 0, 0, 0.2016], ["Ba", "3a", 0, 0, 0], ["P", "6c", 0, 0, 0.4284], ["O", "3b", 0, 0, 0.5], ["O", "18f", 0.0502, 0.2761, 0.5883]]}}, "values": {"formation_energy_eV_per_atom": -2.642, "energy_above_hull_meV_per_atom": 71, "cohesive_energy_eV_per_atom": 5.17, "band_gap_eV": 5.17, "gap_is_direct": false, "least_direct_gap_eV": 5.25, "density_g_per_cm3": 3.07, "volume_Å3_per_atom": 17.53, "magnetic_order": "none", "dimensions_of_bonding": 3, "is_polar": false, "nearest_neighbours_Å": {"P–O": 1.52, "Ba–O": 2.68, "K–O": 2.7}, "neighbours": {"K": "6 O (3 at 2.70 and 3 at 3.22 Å) [3 more O at 3.32 Å]", "Ba": "6 O at 2.68 Å", "P": "4 O (3 at 1.52 and 1 at 1.61 Å)", "O1": "2 P at 1.61 Å (180° apart)", "O2": "1 P at 1.52 Å, 1 Ba at 2.68 Å and 2 K at 2.70 and 3.22 Å"}, "shortest_distances_of_other_pairs_Å": {"K–P": 3.44, "K–K": 3.46}, "lowest_mixture_of_other_formulas": [{"formula": "K5P3O10", "space_group": "C2/c", "share_of_atoms": 0.5, "formation_energy_eV_per_atom": -2.455, "structure_is_by_analogy": true}, {"formula": "Ba2P2O7", "space_group": "Pnma", "share_of_atoms": 0.306, "formation_energy_eV_per_atom": -3.018, "structure_is_from": "the Materials Project"}, {"formula": "KBaPO4", "space_group": "Pnma", "share_of_atoms": 0.194, "formation_energy_eV_per_atom": -2.895, "structure_is_from": "the Materials Project"}], "energy_above_that_mixture_meV_per_atom": 71}, "notes_on_the_results": {"notes": ["DFT reaches this structure both by itself and after a learned potential has taken the relaxation's first steps. No distortion of lower symmetry was looked for, except any that an order of spins or orbitals brings, so the crystal may be unstable against one.", "Through its 6 O, Ba shares corners with 6 P. Through its 4 O, P shares corners with 3 Ba and 1 P (P–O–P 180°). That count leaves out K.", "No moments survive from a start with parallel spins.", "The band gap is indirect, from the zone-boundary point k = (0, 0, 1.5) to Γ. The least direct gap lies at Γ. Here k is in the reciprocal axes of the conventional cell."]}, "run_times": {"relaxation_and_ground_state": ["The learned potential PET-MAD, first guess at the structure, which DFT may not use (12 atoms): 14 s on 4 vCPUs (AMD EPYC).", "r²SCAN single point, 3 runs (12 atoms): from 15 s (49 k-points, spin-polarised) to 18 s (196 k-points) on 4 vCPUs (Intel Xeon), summing to 48 s.", "r²SCAN relaxation, 2 runs (12 atoms): 19 s (49 k-points, 6 steps) and 21 s (36 k-points, 7 steps) on 4 vCPUs (Intel Xeon).", "r²SCAN single point with band energies, 2 runs (12 atoms, 49 k-points): 14 s (bands at 17 k-points) and 23 s (bands at 50 k-points) on 4 vCPUs (Intel Xeon).", "Together these used 9.3 vCPU-minutes."]}}